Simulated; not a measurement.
{"formula": "Ca3SiO", "space_group": "Imma", "property": "a calculation that gave no result", "of": {"calculation": "a search for hops in a learned potential", "settings": {"ion": "O", "by": "interstitial"}}, "method": {"name": "a search for hops in a learned potential, for the crystal as relaxed in r²SCAN", "program": "UPET 0.3.1, and the DFT code"}, "notes": ["The remaining notes are on the crystal's structure and ground state.", "A measured crystal that otherwise matches it is reported with a distortion to a lower symmetry, which the calculated one lacks."], "caution": "The crystal's structure or ground state is in some doubt; see the notes after the results.", "structure": {"cell": {"a": 6.636, "b": 9.387, "c": 6.659}, "sites": [["Ca", "4e", 0, 0.25, 0.0361], ["Ca", "8g", 0.25, 0.5184, 0.25], ["Si", "4e", 0, 0.25, 0.501], ["O", "4a", 0, 0, 0]], "relaxed_in": "r²SCAN", "starting_structure": "a calculated one from the Materials Project"}, "ground_state": {"method": "r²SCAN", "program": "dft", "energy_above_hull_meV_per_atom": 0, "magnetic_order": "none"}, "notes_on_the_results": {"notes": ["No barrier is given for interstitial O, since the search in the learned potential failed to reach the saddle of a hop that may decide the barrier, and a second search, in PET-OMat, gave no sound path either. So DFT had no sound path to calculate. The search ran in the learned potential PET-MAD, in a supercell of 80 atoms that repeats every 13.3 Å, with the crystal's lattice held. The interstitial and its saddles were then relaxed again in a cell of 320 atoms (18.8 Å), whose energies are given. The potential has no notion of charge. In PET-MAD the perfect supercell is slightly unstable: relaxed from small random shifts, its atoms end up to 0.18 Å from their sites, and its energy falls by 1.1 meV per atom, or 0.09 eV in all. The hops are those of the distorted supercell, with one of each kind standing for the rest. The interstitial can rest in several forms. Form A is at (0.32, 0.25, 0.17), with 1 Si at 1.77 Å and 4 Ca at 2.33 to 2.43 Å. Form B, which is 0.04 eV higher, is at (0.00, 0.25, 0.73), with 1 Si at 1.77 Å and 5 Ca at 2.26 to 2.55 Å. Form C, which is 0.17 eV higher, is at (0.11, 0.13, 0.39), with 1 Si at 1.76 Å and 5 Ca at 2.26 to 2.56 Å. Form D, which is 0.16 eV higher, is at (0.27, 0.25, 0.01), with 1 Si at 1.77 Å and 5 Ca at 2.26 to 2.54 Å. Energies are counted from the interstitial's lowest form. The interstitial's lowest hops are one from form A to form D, of 1.08 Å in the ac plane, with its saddle at 0.22 eV; one from form A to form C, of 1.27 Å along ⟨121⟩, at 0.23 eV; one from form D to form C, of 1.52 Å, at 0.24 eV; one from form C to form C, of 1.47 Å along a, at 0.34 eV; one from form C to form C, of 2.83 Å in the bc plane, at 1.11 eV in the smaller cell. A saddle that is given only for the smaller cell couldn't be followed into the larger. Of 26 candidate hops, 18 were followed to a saddle, and 9 of those proved to be several hops in a row. As the potential relaxes them, without DFT, the hops that it followed to a saddle cross the crystal along b at 1.11 eV, which is at best an upper limit. That figure doesn't count as a value. Halfway along, and roughly relaxed by the potential in the smaller cell, 2 hops whose saddles weren't reached lie at 0.18 eV and 0.22 eV. The search broke down there, so that is no result. Their bands had their highest images at 1.40 eV and 71.57 eV when given up, which is no result either. The search was then repeated with PET-OMat as the potential. As the potential relaxes them, without DFT, the hops that it followed to a saddle cross the crystal along a at 0.87 eV, which is at best an upper limit. That figure doesn't count as a value. Halfway along, and roughly relaxed by the potential in the smaller cell, one hop whose saddle wasn't reached lies at 3.44 eV. The search broke down there, so that is no result. Its band had its highest image at 3.92 eV when given up, which is no result either. Every barrier, place, length and energy here, but the perfect crystal's, comes from structures that the learned potential relaxed and DFT didn't. Fixed settings of the search for hops, unless a run says otherwise: BFGS relaxes the defect's forms to 0.015 eV/Å or for 150 steps, whichever comes first. A band starts with 5 to 9 images between its ends, and has springs of 1 eV/Å² and the improved tangent. FIRE moves it to 0.3 eV/Å or for 25 steps, and then, with its top image climbing and looser limits for the others, to 0.04 eV/Å or for 80 steps. A band that passes a resting place is split there. A top image that hasn't settled is then moved on its own, by BFGS. A hop is given up if its ends relax to other places, if over 0.12 eV/Å is left on its top image, or if an atom jumps over 2.2 Å between images. In a larger cell BFGS relaxes each form and saddle to 0.01 eV/Å or for 110 steps, with a saddle kept from moving along its band. Any band still running 120 minutes into the search is stopped, and so is any relaxation at 180 minutes. Within one search, any second potential only recalculates the energies, with no atom moved, and its figures aren't given here.", "The remaining notes are on the crystal's structure and ground state.", "In r²SCAN, a gap as narrow as this crystal's is often half the real one, or less."]}, "run_times": {"this_calculation": ["The learned potential PET-MAD, relaxations and nudged elastic bands for an interstitial's hops (81 atoms, at least 18 paths, minima and saddles relaxed again with 321 atoms): 2.1 h on 16 vCPUs (AMD EPYC).", "The learned potential PET-OMat, relaxations and nudged elastic bands for an interstitial's hops (81 atoms, at least 11 paths, minima and saddles relaxed again with 321 atoms): 2.1 h on 16 vCPUs (Intel Xeon).", "Together these used 67 vCPU-hours."]}}